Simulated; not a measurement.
{"material": "Ga on AlSb(001)", "family": "semiconductors under one contact", "design": {"semiconductor": "AlSb", "face": "(001)", "contact": "Ga"}, "name": "Ga on AlSb(001)", "semiconductor": "AlSb", "semiconductor_face": "(001)", "contact": "Ga", "contact_structure": "α-gallium", "contact_space_group": "Cmce", "spin": "none, so any magnetic order is left out", "terminating_element": null, "segregated_element": null, "method": "Periodic cells of alternating semiconductor and contact, each with two interfaces and its own orientation of the contact, which takes the strain. The learned potential PET-MAD chose each cell's endings and arrangement. Our DFT code then relaxed all but the semiconductor's middle in r²SCAN (PAW, 480 eV). A barrier joins r²SCAN's Fermi level to the bulk's HSE06 band edges through the electrostatic potential in that middle, with spin–orbit coupling in the valence edge. It and the interface energy are means of the cell's two interfaces. The interface energy is against the bulk semiconductor and the strained contact, whose strain energy is the learned potential's, at the chemical potentials given, which are in the middle of any range that is left free, and against the pure element for any added atoms. That with no reservoir has each cell at the potentials that favour it least, of those that the two crystals allow. A relaxation has settled once its forces are under 0.12 eV/Å and the next step promises under 0.03 eV, or once they are under 0.35 eV/Å and two steps have gained under 0.03 eV.", "check_against_measurements": {"summary": "The calculated electron barriers were compared with 84 published values, for cleanly laid metals and a few silicides on 16 semiconductors, and their difference between two semiconductors under one contact was 0.42 eV off (root mean square), or 0.38 eV without two partly finished cases. Diamond, SiC, GaN and ZnO were then set aside, as their barriers had been 0.6 to 1.2 eV off in separate checks of changing the contact, and on the other eleven it was 0.30 eV off, against 0.58 eV for predicting none, with barriers that were 0.16 eV too low on average, and nearly 0.4 eV on ZnS, ZnTe and CdTe. The difference between two contacts on one III–V crystal was worse than predicting none, and so was that between two nitrides or other such compounds on Si or Ge. On Ge, counting a later comparison, six of the seven contacts that were calculated under 0.35 eV measure 0.49 to 0.60. The ordered alloys, InAs, GaSb, AlSb, AlP, BP, BAs, BeTe, CdSe, the polar faces of CdS, compound contacts on any of these but Si and Ge, hole barriers, interface energies and the effect of changing the face are unchecked.", "properties": {"electron barrier": {"bar": "missed, with an error in a change of 0.42 eV, against a bar of 0.40 and 1.50 for predicting no change, once two partly finished cases are counted", "least_change_taken_as_resolved": "0.45 eV"}}, "failed": {"a barrier's change between two contacts on one III–V crystal": "an error in a change of 0.22 eV, against a bar of 0.40 and 0.17 for predicting no change", "a barrier's change between two nitrides or other such compounds on Si or Ge": "an error in a change of 0.36 eV, against a bar of 0.40 and 0.26 for predicting no change"}}, "notes": ["every interface is clean and at 0 K; the search lets the outer 3 to 4 Å of each crystal mix, which for a reactive metal can take up most or all of the contact, as that may be only 11 Å thick", "the search is short and can miss the lowest arrangement, and the barriers have no image lowering or band bending", "the k-mesh is shifted to leave out the zone's centre, so states at a band's very edge aren't sampled; a negative barrier means that the Fermi level lies in the band, and its size is rough", "VASP supplied the band edges' small steps from the k-mesh to the true extrema, and the spin–orbit shift"], "caution": "Some of these results are doubtful; see the notes after them.", "electron_barrier_eV": 1.13, "hole_barrier_eV": 0.44, "hse06_band_gap_eV": 1.57, "interface_energy_J_per_m2": 0.37, "interface_energy_with_no_reservoir_J_per_m2": 0.48, "values_are": "means over the cells", "cells_without_a_result": 0, "barrier_standard_error_eV": 0.1, "barrier_standard_error_is": "from the 0.14 eV by which such a contact's cells usually scatter", "chemical_potentials_against_the_elements_eV": {"Al": -0.27, "Sb": -0.27, "Ga": 0.0}, "cells": [{"contact_face": "(110)", "contact_strains_percent": [-0.8, -3.4], "area_angstrom2": 38.2, "formula": "Al14Ga26Sb16", "electron_barrier_eV": 1.09, "hole_barrier_eV": 0.48, "interface_energy_J_per_m2": 0.28, "k_mesh": [4, 4, 1], "largest_force_eV_per_angstrom": 0.061, "relaxation_settled": true, "thickest_mixed_layer_angstrom": 0.0, "contact_atoms": 26, "contact_atoms_over_3.6_angstrom_from_the_semiconductors": 20, "structure_from_the_learned_potential": {"lattice_angstrom": [[4.37, 4.37, 0.0], [-4.37, 4.37, 0.0], [-1.463, 0.01, 36.938]], "species": ["Ga", "Ga", "Ga", "Ga", "Ga", "Ga", "Ga", "Ga", "Sb", "Sb", "Al", "Al", "Sb", "Sb", "Al", "Al", "Sb", "Sb", "Al", "Al", "Sb", "Sb", "Al", "Al", "Sb", "Sb", "Al", "Al", "Sb", "Sb", "Al", "Al", "Sb", "Sb", "Al", "Al", "Sb", "Sb", "Ga", "Ga", "Ga", "Ga", "Ga", "Ga", "Ga", "Ga", "Ga", "Ga", "Ga", "Ga", "Ga", "Ga", "Ga", "Ga", "Ga", "Ga"], "cartesian_positions_angstrom": [[-1.136, 4.546, -14.756], [3.234, 4.546, -14.757], [1.186, 3.873, -13.539], [-3.184, 3.873, -13.539], [0.01, 6.031, -12.848], [0.01, 1.661, -12.848], [-2.062, 2.209, -11.635], [-2.062, 6.579, -11.634], [2.163, 4.384, -10.039], [-2.207, 4.383, -10.039], [4.348, 4.367, -8.5], [-0.021, 4.366, -8.5], [0.0, 2.182, -6.959], [0.001, 6.553, -6.959], [-2.185, 2.185, -5.408], [2.185, 2.185, -5.408], [-2.185, 4.37, -3.863], [2.185, 4.37, -3.863], [0.0, 0.0, -2.318], [0.0, 4.37, -2.318], [0.0, 2.185, -0.772], [0.0, 6.555, -0.772], [2.185, 6.555, 0.772], [2.185, 2.185, 0.772], [-2.185, 4.37, 2.318], [2.185, 4.37, 2.318], [0.0, 0.0, 3.863], [0.0, 4.37, 3.863], [0.0, 2.185, 5.408], [0.0, 6.555, 5.408], [-2.186, 2.184, 6.953], [2.184, 2.184, 6.953], [2.182, 4.37, 8.505], [-2.187, 4.367, 8.505], [-0.003, 8.733, 10.047], [-0.003, 4.362, 10.047], [0.004, 2.177, 11.588], [0.006, 6.547, 11.588], [-2.168, 2.203, 13.101], [2.202, 2.203, 13.1], [1.891, 4.37, 14.363], [-2.479, 4.37, 14.363], [4.191, 4.301, 15.74], [-0.18, 4.301, 15.739], [-1.726, 6.468, 15.91], [-1.727, 2.099, 15.909], [0.654, 2.303, 17.398], [0.655, 6.674, 17.399], [3.979, 4.506, 18.373], [-0.391, 4.506, 18.372], [1.917, 3.837, 19.498], [-2.453, 3.837, 19.498], [0.678, 1.688, 20.192], [0.678, 6.058, 20.192], [-1.356, 2.375, 21.427], [-1.356, 6.745, 21.428]]}, "structure_relaxed_in_r2scan": {"lattice_angstrom": [[4.37, 4.37, 0.0], [-4.37, 4.37, 0.0], [-1.654, 0.039, 36.868]], "species": ["Ga", "Ga", "Ga", "Ga", "Ga", "Ga", "Ga", "Ga", "Sb", "Sb", "Al", "Al", "Sb", "Sb", "Al", "Al", "Sb", "Sb", "Al", "Al", "Sb", "Sb", "Al", "Al", "Sb", "Sb", "Al", "Al", "Sb", "Sb", "Al", "Al", "Sb", "Sb", "Al", "Al", "Sb", "Sb", "Ga", "Ga", "Ga", "Ga", "Ga", "Ga", "Ga", "Ga", "Ga", "Ga", "Ga", "Ga", "Ga", "Ga", "Ga", "Ga", "Ga", "Ga"], "cartesian_positions_angstrom": [[-1.082, 4.519, -14.711], [3.288, 4.519, -14.711], [1.256, 3.85, -13.473], [-3.114, 3.85, -13.473], [0.012, 6.015, -12.87], [0.012, 1.645, -12.87], [-2.035, 2.207, -11.63], [-2.035, 6.577, -11.63], [2.118, 4.391, -10.041], [-2.252, 4.391, -10.041], [4.313, 4.382, -8.496], [-0.057, 4.382, -8.496], [-0.008, 2.195, -6.955], [-0.008, 6.565, -6.955], [-2.185, 2.185, -5.408], [2.185, 2.185, -5.408], [-2.185, 4.37, -3.863], [2.185, 4.37, -3.863], [0.0, 0.0, -2.318], [0.0, 4.37, -2.318], [0.0, 2.185, -0.772], [0.0, 6.555, -0.772], [2.185, 6.555, 0.772], [2.185, 2.185, 0.772], [-2.185, 4.37, 2.318], [2.185, 4.37, 2.318], [0.0, 0.0, 3.863], [0.0, 4.37, 3.863], [0.0, 2.185, 5.408], [0.0, 6.555, 5.408], [-2.182, 2.183, 6.955], [2.188, 2.183, 6.955], [2.199, 4.367, 8.502], [-2.171, 4.368, 8.502], [0.018, 8.725, 10.049], [0.018, 4.355, 10.049], [0.038, 2.168, 11.599], [0.038, 6.538, 11.599], [-2.132, 2.232, 13.106], [2.238, 2.232, 13.106], [1.918, 4.386, 14.408], [-2.452, 4.386, 14.408], [4.24, 4.318, 15.764], [-0.131, 4.318, 15.764], [-1.684, 6.475, 15.866], [-1.684, 2.105, 15.866], [0.711, 2.306, 17.342], [0.711, 6.676, 17.342], [3.946, 4.491, 18.34], [-0.424, 4.491, 18.34], [1.905, 3.822, 19.49], [-2.465, 3.822, 19.49], [0.56, 1.676, 20.09], [0.56, 6.046, 20.09], [-1.439, 2.375, 21.38], [-1.439, 6.745, 21.38]]}}, {"contact_face": "(010)", "contact_strains_percent": [-2.2, -3.4], "area_angstrom2": 38.2, "formula": "Al14Ga30Sb16", "electron_barrier_eV": 1.18, "hole_barrier_eV": 0.39, "interface_energy_J_per_m2": 0.45, "k_mesh": [4, 4, 1], "largest_force_eV_per_angstrom": 0.075, "relaxation_settled": true, "thickest_mixed_layer_angstrom": 0.0, "contact_atoms": 30, "contact_atoms_over_3.6_angstrom_from_the_semiconductors": 24, "structure_from_the_learned_potential": {"lattice_angstrom": [[4.37, 4.37, 0.0], [-4.37, 4.37, 0.0], [-0.028, -2.246, 39.046]], "species": ["Ga", "Ga", "Ga", "Ga", "Ga", "Ga", "Ga", "Ga", "Sb", "Sb", "Al", "Al", "Sb", "Sb", "Al", "Al", "Sb", "Sb", "Al", "Al", "Sb", "Sb", "Al", "Al", "Sb", "Sb", "Al", "Al", "Sb", "Sb", "Al", "Al", "Sb", "Sb", "Al", "Al", "Sb", "Sb", "Ga", "Ga", "Ga", "Ga", "Ga", "Ga", "Ga", "Ga", "Ga", "Ga", "Ga", "Ga", "Ga", "Ga", "Ga", "Ga", "Ga", "Ga", "Ga", "Ga", "Ga", "Ga"], "cartesian_positions_angstrom": [[-2.193, 5.928, -14.31], [2.178, 5.928, -14.311], [4.359, 4.424, -14.251], [-0.011, 4.424, -14.251], [0.001, 6.748, -12.862], [0.001, 2.378, -12.862], [-2.183, 2.192, -11.553], [-2.184, 6.563, -11.554], [-2.183, 4.386, -10.039], [2.187, 4.386, -10.039], [0.001, 8.74, -8.502], [0.002, 4.369, -8.502], [0.001, 2.186, -6.957], [0.001, 6.556, -6.958], [-2.185, 2.185, -5.408], [2.185, 2.185, -5.408], [-2.185, 4.37, -3.863], [2.185, 4.37, -3.863], [0.0, 0.0, -2.318], [0.0, 4.37, -2.318], [0.0, 2.185, -0.772], [0.0, 6.555, -0.772], [2.185, 6.555, 0.772], [2.185, 2.185, 0.772], [-2.185, 4.37, 2.318], [2.185, 4.37, 2.318], [0.0, 0.0, 3.863], [0.0, 4.37, 3.863], [0.0, 2.185, 5.408], [0.0, 6.555, 5.408], [-2.186, 2.182, 6.954], [2.184, 2.182, 6.954], [-2.188, 4.366, 8.507], [2.182, 4.366, 8.507], [-0.004, 8.722, 10.052], [-0.004, 4.352, 10.052], [0.016, 6.536, 11.591], [0.016, 2.166, 11.59], [-2.168, 2.275, 13.183], [2.202, 2.275, 13.183], [1.595, 4.315, 14.415], [-2.775, 4.315, 14.415], [-0.556, 1.063, 14.996], [-0.556, 5.434, 14.996], [-2.121, 4.186, 16.936], [2.25, 4.186, 16.936], [0.068, 2.718, 16.797], [0.068, 7.088, 16.797], [-2.202, 1.996, 18.431], [-2.203, 6.366, 18.431], [0.004, 0.474, 18.477], [0.004, 4.844, 18.477], [-4.412, 4.195, 20.883], [-0.042, 4.195, 20.883], [-2.228, 2.659, 20.841], [2.142, 2.659, 20.841], [-0.026, 6.385, 22.325], [-0.026, 2.015, 22.325], [2.158, 4.88, 22.485], [-2.212, 4.88, 22.485]]}, "structure_relaxed_in_r2scan": {"lattice_angstrom": [[4.37, 4.37, 0.0], [-4.37, 4.37, 0.0], [-0.034, -2.262, 39.053]], "species": ["Ga", "Ga", "Ga", "Ga", "Ga", "Ga", "Ga", "Ga", "Sb", "Sb", "Al", "Al", "Sb", "Sb", "Al", "Al", "Sb", "Sb", "Al", "Al", "Sb", "Sb", "Al", "Al", "Sb", "Sb", "Al", "Al", "Sb", "Sb", "Al", "Al", "Sb", "Sb", "Al", "Al", "Sb", "Sb", "Ga", "Ga", "Ga", "Ga", "Ga", "Ga", "Ga", "Ga", "Ga", "Ga", "Ga", "Ga", "Ga", "Ga", "Ga", "Ga", "Ga", "Ga", "Ga", "Ga", "Ga", "Ga"], "cartesian_positions_angstrom": [[-2.185, 5.848, -14.259], [2.186, 5.848, -14.259], [4.373, 4.401, -14.231], [0.002, 4.401, -14.231], [-0.001, 6.744, -12.869], [-0.001, 2.374, -12.869], [-2.185, 2.204, -11.53], [-2.185, 6.574, -11.53], [-2.186, 4.388, -10.026], [2.184, 4.388, -10.026], [-0.001, 8.752, -8.489], [-0.001, 4.382, -8.489], [-0.0, 2.196, -6.946], [-0.0, 6.566, -6.946], [-2.185, 2.185, -5.408], [2.185, 2.185, -5.408], [-2.185, 4.37, -3.863], [2.185, 4.37, -3.863], [0.0, 0.0, -2.318], [0.0, 4.37, -2.318], [0.0, 2.185, -0.772], [0.0, 6.555, -0.772], [2.185, 6.555, 0.772], [2.185, 2.185, 0.772], [-2.185, 4.37, 2.318], [2.185, 4.37, 2.318], [0.0, 0.0, 3.863], [0.0, 4.37, 3.863], [0.0, 2.185, 5.408], [0.0, 6.555, 5.408], [-2.182, 2.175, 6.945], [2.188, 2.175, 6.945], [-2.168, 4.356, 8.487], [2.202, 4.356, 8.487], [0.02, 8.701, 10.028], [0.02, 4.33, 10.028], [0.025, 6.512, 11.566], [0.025, 2.141, 11.566], [-2.161, 2.264, 13.156], [2.209, 2.264, 13.156], [1.577, 4.306, 14.37], [-2.793, 4.306, 14.37], [-0.569, 1.088, 14.936], [-0.569, 5.458, 14.936], [-2.11, 4.227, 16.892], [2.26, 4.227, 16.892], [0.072, 2.686, 16.803], [0.072, 7.056, 16.803], [-2.23, 2.054, 18.433], [-2.23, 6.424, 18.433], [-0.046, 0.448, 18.477], [-0.046, 4.818, 18.477], [-4.378, 4.274, 20.9], [-0.008, 4.274, 20.9], [-2.211, 2.647, 20.852], [2.159, 2.647, 20.852], [-0.044, 6.451, 22.344], [-0.044, 2.081, 22.344], [2.153, 4.882, 22.596], [-2.218, 4.882, 22.596]]}}], "notes_on_the_results": {"notes": ["in cells 1 and 2 the two interfaces together are rich in the semiconductor's anions, as the search could choose among a face's endings and add atoms; a real contact with fewer to draw on could have another barrier", "the search could add or remove atoms at the chemical potentials given, as if from a reservoir, and the interface energy includes what that gained; had the two crystals been their only source, with pure elements left over, the same cells would give 0.48 J/m², or less if those elements reacted in turn"]}, "run_times": ["structure search with the learned potential PET-MAD, 2 runs (56 to 60 atoms): 271 to 361 s each on 16 vCPUs (Intel Xeon).", "r²SCAN relaxation in our DFT code, 2 runs (56 to 60 atoms): 39 to 40 s each on 16 vCPUs (AMD EPYC).", "r²SCAN single point in our DFT code (56 atoms): 91 s on 16 vCPUs (AMD EPYC).", "r²SCAN single point in our DFT code (60 atoms): 57 s on 16 vCPUs (AMD EPYC)."]}